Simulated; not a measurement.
{"formula": "CsMnP", "space_group": "P4/nmm", "property": "Bader charges", "method": {"name": "r²SCAN+rVV10, with Bader's analysis of the density", "program": "our DFT code", "known_error": "In our tests on over 100 crystals, our DFT code's and VASP's mean charges of an element differed by 0.01 e in the median, and by about 0.3 e at most, in perchlorates, where our DFT code's match a calculation with all the electrons."}, "notes": ["A Bader charge is not an oxidation state: in a salt it's usually smaller, and in an alloy it also counts how the atoms share the space.", "Our own script averages the atoms' charges, and gives any maximum of the density on a bond between two like atoms of a non-metal or metalloid to those atoms.", "The remaining notes are on the crystal's structure and ground state.", "Without a U, the gap in r²SCAN+rVV10 of a compound with moments on an open d shell can be several times too narrow.", "r²SCAN+rVV10 can choose the wrong magnetic order, or give one to a crystal that really has none."], "structure": {"origin_choice": 2, "cell": {"a": 4.222, "c": 8.854}, "sites": [["Cs", "2c", 0.25, 0.25, 0.3483], ["Mn", "2a", 0.75, 0.25, 0], ["P", "2c", 0.25, 0.25, 0.8519]], "relaxed_in": "r²SCAN+rVV10", "starting_structure": "a measured one from the Crystallography Open Database"}, "values": {"mean_charges_e": {"Cs": 0.67, "Mn": 0.87, "P": -1.53}, "mean_basin_volumes_Å3": {"Cs": 35.9, "Mn": 13.5, "P": 29.5}}, "ground_state": {"method": "r²SCAN+rVV10", "program": "our DFT code", "energy_above_hull_meV_per_atom": 0, "magnetic_order": "antiferromagnetic"}, "run_times": {"this_property": ["Our DFT code, r²SCAN+rVV10 single point with Bader charges (24 atoms, 72 k-points, spin-polarised): 26 s on 16 vCPUs (AMD EPYC)."]}}